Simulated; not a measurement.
{"formula": "Ti4NiPd", "space_group": "P4/mmm", "property": "surface energy and work function", "of": {"face": "(0 0 1)", "terminations": ["Pd, with Ti at 1.69 Å beneath it as cut", "Ti, with Ti at 1.76 Å and Ni at 3.25 Å beneath it as cut"]}, "method": {"name": "r²SCAN on a slab", "program": "dft", "known_error": "In our r²SCAN tests, work functions were 0.2 eV too low on average and up to 0.7 (37 faces of 16 crystals), and five elements' mean surface energies within 21% of measurement; compounds' are untested."}, "notes": ["The surface stress is rough: in our test on one face of a metal, it went from 0.8 to 1.9 N/m with the mesh and the thickness.", "The cut breaks 43.3 Ti–Pd (2.73 Å) and 10.8 Ti–Ti (3.37 Å) bonds per nm², for the two new faces together.", "The slab's two sides differ, so its energy and stress are their means, and any pair of numbers is in the order of the terminations.", "The slab is bare and stoichiometric. A learned potential (PET-OMat) chose its cut and starting positions, from which r²SCAN relaxed it, with its middle held. A reconstruction may have been missed, and no other thickness was tried."], "values": {"mean_surface_energy_J_per_m2": 1.95, "work_function_eV": [4.66, 3.58], "mean_tensile_surface_stress_averaged_over_directions_N_per_m": 2.1, "outer_atoms_move_out_from_slab_middle_A": [{"Pd": -0.17}, {"Ti": -0.04}]}, "structure": {"cell": {"a": 3.038, "c": 9.875}, "sites": [["Ti", "2g", 0, 0, 0.3293], ["Ti", "2h", 0.5, 0.5, 0.151], ["Ni", "1a", 0, 0, 0], ["Pd", "1d", 0.5, 0.5, 0.5]], "relaxed_in": "r²SCAN", "starting_structure": "a calculated one from the Open Quantum Materials Database", "slab": {"atoms": 12, "thickness_A": 19.8, "surface_cell": {"a": 3.04, "b": 3.04, "gamma": 90.0}}}, "ground_state": {"method": "r²SCAN", "program": "dft", "energy_above_hull_meV_per_atom": 2, "magnetic_order": "none"}, "notes_on_the_results": {"notes": ["Another cut of this face gives 1.93 J/m²."]}, "run_times": {"this_property": ["The learned potential PET-OMat, first guess at the structure, which DFT may not use (6 atoms): 7 s on 4 vCPUs (AMD EPYC).", "The learned potential PET-OMat, screening and relaxations of candidate slabs, 3 runs (at most 112 atoms): from 47 s (1 face) to 3.3 min (14 faces) on 16 vCPUs, summing to 4.9 min.", "r²SCAN relaxation in a fixed cell, 5 runs (cell with vacuum): from 31 s (12 atoms, 144 k-points, 4 steps) to 2.3 min (60 atoms, 24 k-points, 6 steps) on 16 vCPUs, summing to 6.3 min.", "r²SCAN single point, 4 runs: from 15 s (6 atoms, 2,268 k-points) to 38 s (12 atoms, 324 k-points, cell with vacuum) on 4 vCPUs (AMD EPYC), summing to 1.8 min.", "r²SCAN single point, 6 runs: from 17 s (12 atoms, 1,188 k-points) to 96 s (60 atoms, 54 k-points, cell with vacuum) on 16 vCPUs, summing to 4.8 min.", "Together these used 4.4 vCPU-hours.", "These runs were for 5 cuts of its faces together."]}}